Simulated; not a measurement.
{"reaction": "SiH2(NEt2)2 → SiH(NEt2)2 + H", "what": "Loss of H from bis(diethylamino)silane (BDEAS) as a radical, in the gas", "ligands": {"NEt2": "diethylamido"}, "about": "Each species is calculated as one uncharged molecule in vacuum, in its lowest form found, whatever its form in a real solid, liquid or vapour. Molecules are chosen to fill series, and some have never been made.", "series": ["Loss of H from SiH2Z2 as a radical, in the gas", "Loss of H from SiHₙ(NEt2)₄₋ₙ as a radical, in the gas"], "method": {"program": "The DFT code, in Gaussian basis sets, with all electrons and scalar relativity (X2C).", "structures": "Shapes, conformers and spins were searched with the learned potential OrbMol-v2. The lowest few of each spin were then relaxed in PBE0-D3(BJ), which also gave the harmonic vibrations. That used x2c-TZVPPall on C and H, and the energies' basis on other atoms.", "energies": "Single points on those structures, each with a search for lower electronic states, in x2c-TZVPPall (quadruple zeta from K on) with added diffuse functions, and with no counterpoise correction. Open shells are unrestricted, and so is a singlet where that lowers it. Each species has the spin that is lowest in ωB97M-V, which is the main method. ωB97M(2) is a double hybrid.", "CCSD(T)": "On restricted Hartree–Fock orbitals, in x2c-TZVPPall, plus MP2's change on going to x2c-QZVPPall with added diffuse functions. Hf to Hg instead have cc-pwCVTZ-PP and cc-pwCVQZ-PP, with core potentials. The valence is correlated, with any shells just under it, and the rest is frozen. It isn't extrapolated to a complete basis.", "thermal_terms": "An ideal gas at 1 bar, of rigid rotors with PBE0-D3(BJ)'s unscaled harmonic vibrations. The entropy of modes under about 100 cm⁻¹ is damped by Grimme's formula. Only one conformer counts, so entropies and free energies of floppy molecules are rough. All the methods share these terms, and the spin–orbit shift.", "charges_and_bond_orders": "Intrinsic charges and spin populations come from the DFT code's own form of intrinsic atomic orbitals, and bond orders are Wiberg–Mayer indices in similar orbitals.", "spin_orbit_coupling": "Only degenerate radicals' first-order lowering is counted, from their PBE0 orbitals, or for a free atom from the DFT code's built-in PBE atom."}, "check_against_measurements": "On 36 measured main-group bond enthalpies (nearly all to H, halogens or alkyls, and none of them to Ga or In), ωB97M-V is off by a mean of 10 kJ/mol (3.1%), and passes the marks that were set beforehand. Its changes between like molecules are 18% off, and 40 of the 40 clear ones have the right sign. The other methods' mean errors are PBE0-D3(BJ) 4.7% on 39, r²SCAN-D4 5.4% on 39, ωB97M(2) 3.3%, CCSD(T) 3.3% on 38. Cases that the two ωB97M functionals were probably fitted to don't count for those.", "check_of_the_search": "Of 139 random reactions that were searched again, with 2.5 times the effort and other random starts, 0 of 263 species and 2 of 32 saddles came out over 4 kJ/mol lower. The largest fall in a barrier was 41 kJ/mol (13%). The reaction enthalpies moved by a mean of 0.1 kJ/mol (0.04%). That leaves out 1 whose repeat hadn't ended.", "products_less_reactants": {"enthalpy_at_298_K_kJ_per_mol": {"ωB97M-V": 392.5, "PBE0-D3(BJ)": 366.6, "r²SCAN-D4": 365.5, "ωB97M(2)": 389.8, "CCSD(T)": 388.2}, "agreement": "The 5 values agree on its sign. They span 27 kJ/mol, or 7% of ωB97M-V's.", "its_parts_kJ_per_mol": {"ωB97M-V electronic energy": 411.1, "spin–orbit shift": 0.0, "PBE0-D3(BJ) zero-point energy": -24.2, "heating to 298 K": 5.6}, "PBE0-D3(BJ)_entropy_at_298_K_J_per_mol_K": 116, "ωB97M-V_Gibbs_energy_at_1_bar_kJ_per_mol": {"298 K": 358, "500 K": 333, "700 K": 308}, "D3(BJ)_dispersion's_part_of_PBE0's_value_kJ_per_mol": 2.0}, "the_broken_bond_in_PBE0-D3(BJ)": {"ligand": "H", "distances_Å": {"Si–H": 1.491}, "bond_order": 0.89, "relaxed_force_constant_N_per_m": 270, "ligand's_intrinsic_charge_e": -0.17, "ligand's_Bader_charge_e": -0.69, "electronic_energy_to_part_the_unrelaxed_fragments_kJ_per_mol": 389, "their_relaxation_afterwards_kJ_per_mol": {"the rest": -4, "the ligand": 0}}, "ceilings_on_the_rate": {"method": "A rough ceiling, as no path was searched: the equilibrium constant, times the rate at which the two products would rejoin if every collision of hard spheres 5 Å across did so, and at most kT/h. A barrier to rejoining, a change of spin or the need to line up makes the real rate lower, perhaps by powers of ten. It's the forward rate alone, in the high-pressure limit, so a small molecule at a reactor's pressure can be far slower, and a surface far faster. The rates aren't checked against measurements, and an error of 10 kJ/mol changes one 8-fold at 300 °C. The methods share their entropies, whose error can be tenfold too, and isn't in the spread.", "200 °C": {"log10_of_the_rate_per_s": {"ωB97M-V": -26.6, "PBE0-D3(BJ)": -23.7, "r²SCAN-D4": -23.6, "ωB97M(2)": -26.3, "CCSD(T)": -26.1}, "spread_across_methods_in_powers_of_ten": 3.0, "in_ωB97M-V": {"set_by": "the products' parting", "ΔH_kJ_per_mol": 395, "log10_of_the_prefactor_of_exp(−ΔH/RT)_per_s": 17.0}}, "300 °C": {"log10_of_the_rate_per_s": {"ωB97M-V": -19.0, "PBE0-D3(BJ)": -16.7, "r²SCAN-D4": -16.6, "ωB97M(2)": -18.8, "CCSD(T)": -18.6}, "spread_across_methods_in_powers_of_ten": 2.5, "in_ωB97M-V": {"set_by": "the products' parting", "ΔH_kJ_per_mol": 396, "log10_of_the_prefactor_of_exp(−ΔH/RT)_per_s": 17.1}}, "400 °C": {"log10_of_the_rate_per_s": {"ωB97M-V": -13.7, "PBE0-D3(BJ)": -11.7, "r²SCAN-D4": -11.6, "ωB97M(2)": -13.5, "CCSD(T)": -13.3}, "spread_across_methods_in_powers_of_ten": 2.1, "in_ωB97M-V": {"set_by": "the products' parting", "ΔH_kJ_per_mol": 397, "log10_of_the_prefactor_of_exp(−ΔH/RT)_per_s": 17.1}}}, "species": [{"species": "SiH2(NEt2)2", "name": "bis(diethylamino)silane (BDEAS)", "formula": "C8H22N2Si", "spin": "singlet", "starts_relaxed": {"by the learned potential": 52, "by DFT, until clearly higher": 2}, "in_PBE0-D3(BJ)": {"bonds_to_the_centre": [{"ligand": "H", "count": 2, "distances_Å": {"Si–H": 1.49}, "bond_order": 0.89, "relaxed_force_constant_N_per_m": 271, "ligand's_intrinsic_charge_e": -0.17}, {"ligand": "NEt2", "count": 2, "distances_Å": {"Si–N": 1.713}, "bond_order": 0.87, "relaxed_force_constant_N_per_m": 434, "ligand's_intrinsic_charge_e": -0.34}], "angles_degrees": {"H–Si–H": [111], "H–Si–N": [103, 113], "N–Si–N": [114]}, "centre's_charge_e": {"intrinsic": 1.03, "Bader": 2.95}, "dipole_moment_D": 1.05, "highest_filled_level_eV": -6.03, "orbital_gap_eV": 5.82, "zero_point_energy_kJ_per_mol": 778.3, "entropy_at_298_K_J_per_mol_K": 522, "strongest_harmonic_infrared_bands_[cm⁻¹,km/mol]": [[910, 231], [1062, 138], [1230, 157], [2179, 277], [3122, 179]], "atoms_Å": "Si 0.000 0.000 0.000; H 0.528 0.168 -1.383; H 0.442 1.119 0.882; C -3.096 -1.973 0.169; C -2.506 -0.857 -0.678; N -1.709 0.091 0.076; C -2.436 1.086 0.834; C -3.022 2.205 -0.013; H -2.301 -2.560 0.630; H -3.730 -1.576 0.965; H -3.709 -2.641 -0.441; H -1.877 -1.298 -1.458; H -3.308 -0.331 -1.210; H -3.237 0.604 1.408; H -1.754 1.517 1.572; H -3.709 1.821 -0.769; H -2.229 2.751 -0.527; H -3.578 2.910 0.610; C 0.701 -3.621 -0.845; C 1.429 -2.373 -0.369; N 0.629 -1.520 0.482; C 0.399 -1.985 1.835; C 1.604 -1.835 2.751; H -0.181 -3.351 -1.429; H 0.372 -4.241 -0.009; H 1.353 -4.233 -1.472; H 2.353 -2.665 0.146; H 1.744 -1.790 -1.237; H -0.444 -1.424 2.251; H 0.073 -3.033 1.825; H 2.460 -2.403 2.383; H 1.902 -0.787 2.821; H 1.374 -2.196 3.756"}}, {"species": "SiH(NEt2)2", "name": "bis(diethylamido)hydridosilicon", "formula": "C8H21N2Si", "spin": "doublet", "⟨S²⟩_in_ωB97M-V": 0.752, "starts_relaxed": {"by the learned potential": 56, "by DFT, until clearly higher": 2}, "in_PBE0-D3(BJ)": {"bonds_to_the_centre": [{"ligand": "H", "count": 1, "distances_Å": {"Si–H": 1.506}, "bond_order": 0.89, "relaxed_force_constant_N_per_m": 240, "ligand's_intrinsic_charge_e": -0.16}, {"ligand": "NEt2", "count": 2, "distances_Å": {"Si–N": 1.72}, "bond_order": 0.92, "relaxed_force_constant_N_per_m": 418, "ligand's_intrinsic_charge_e": -0.33}], "angles_degrees": {"H–Si–N": [103, 115], "N–Si–N": [109]}, "centre's_charge_e": {"intrinsic": 0.78, "Bader": 2.19}, "centre's_intrinsic_spin_population": 0.74, "dipole_moment_D": 1.36, "highest_filled_level_eV": -4.82, "orbital_gap_eV": 3.38, "zero_point_energy_kJ_per_mol": 754.1, "entropy_at_298_K_J_per_mol_K": 524, "strongest_harmonic_infrared_bands_[cm⁻¹,km/mol]": [[1053, 145], [1232, 134], [2054, 172], [3017, 117], [3123, 161]], "atoms_Å": "Si 0.000 0.000 0.000; H 0.645 1.359 0.069; C -2.779 -2.002 1.512; C -2.256 -0.574 1.505; N -0.810 -0.487 1.437; C -0.099 -0.751 2.676; C -0.134 0.411 3.657; H -2.377 -2.573 2.352; H -2.499 -2.514 0.590; H -3.869 -2.016 1.595; H -2.623 -0.041 2.390; H -2.673 -0.047 0.642; H -0.506 -1.651 3.153; H 0.940 -0.983 2.430; H -1.156 0.668 3.939; H 0.327 1.296 3.216; H 0.409 0.160 4.572; C 2.328 -3.161 0.583; C 1.197 -2.488 -0.176; N 1.344 -1.048 -0.283; C 2.515 -0.567 -0.989; C 2.601 -0.997 -2.445; H 3.282 -3.069 0.061; H 2.119 -4.226 0.698; H 2.443 -2.726 1.577; H 0.253 -2.681 0.339; H 1.104 -2.947 -1.169; H 3.420 -0.888 -0.459; H 2.507 0.524 -0.934; H 2.686 -2.080 -2.546; H 3.480 -0.554 -2.919; H 1.715 -0.674 -2.995"}}, {"species": "H", "name": "hydrogen atom", "formula": "H", "smiles": "[H]", "spin": "doublet", "⟨S²⟩_in_ωB97M-V": 0.75}], "run_times": ["search over shapes, conformers and spins, with the learned potential OrbMol-v2, 2 runs (32 to 33 atoms): 227 to 546 s each on 4 vCPUs (AMD EPYC).", "PBE0-D3(BJ) relaxations and vibrations, in the DFT code, 2 runs (32 to 33 atoms): 89 to 184 s each on 16 vCPUs (AMD EPYC).", "single points in four functionals, with PBE0's charges and bond orders, in the DFT code, 2 runs (32 to 33 atoms): 76 to 88 s each on 16 vCPUs (AMD EPYC).", "PBE0-D3(BJ) relaxations and vibrations, in the DFT code (1 atoms): 4 s on 4 vCPUs (Intel Xeon).", "single points in four functionals, with PBE0's charges and bond orders, in the DFT code (1 atoms): 7 s on 4 vCPUs (Intel Xeon).", "CCSD(T) in a triple-zeta basis, and MP2 in a quadruple-zeta one, in the DFT code (33 atoms): 51 s on one H200.", "CCSD(T) in a triple-zeta basis, and MP2 in a quadruple-zeta one, in the DFT code (32 atoms): 130 s on one H100.", "CCSD(T) in a triple-zeta basis, and MP2 in a quadruple-zeta one, in the DFT code (1 atoms): 2 s on 4 vCPUs (AMD EPYC).", "PBE0-D3(BJ) single points of the two unrelaxed fragments, in the DFT code (32 atoms): 6 s on 8 vCPUs (AMD EPYC)."]}